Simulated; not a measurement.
{"material": "ZrGa₂ on N-terminated diamond(110)", "family": "contacts to diamond", "design": {"semiconductor": "diamond", "face": "(110)", "contact": "ZrGa2", "termination": "N"}, "name": "ZrGa₂ on N-terminated diamond(110)", "semiconductor": "diamond", "semiconductor_face": "(110)", "contact": "ZrGa2", "contact_structure": "relaxed from COD 1522709", "contact_space_group": "Cmmm", "spin": "none, so any magnetic order is left out", "terminating_element": "N", "segregated_element": null, "method": "Periodic cells of alternating semiconductor and contact, each with two interfaces and its own orientation of the contact, which takes the strain. The learned potential PET-MAD chose each cell's endings and arrangement. Our DFT code then relaxed all but the semiconductor's middle in r²SCAN (PAW, 480 eV). A barrier joins r²SCAN's Fermi level to the bulk's HSE06 band edges through the electrostatic potential in that middle, with spin–orbit coupling in the valence edge. It and the interface energy are means of the cell's two interfaces. The interface energy is against the bulk semiconductor and the strained contact, whose strain energy is the learned potential's, at the chemical potentials given, which are in the middle of any range that is left free, and against the pure element for any added atoms. That with no reservoir has each cell at the potentials that favour it least, of those that the two crystals allow. A relaxation has settled once its forces are under 0.12 eV/Å and the next step promises under 0.03 eV, or once they are under 0.35 eV/Å and two steps have gained under 0.03 eV.", "check_against_measurements": {"summary": "This method failed its comparison with measurements on such contacts. Against published hole barriers of 38 contacts on bare or terminated diamond, it was 0.62 eV off (root mean square), and 0.31 eV too high on average. The difference between two contacts or terminations was 0.66 eV off, which ties with the 0.67 eV of predicting none. Compounds and interface energies are unchecked. That comparison came before terminated faces were made to keep their order, and a rerun of most of those cases was no better. The calculated gap is 5.30 eV, against a measured 5.47 (as quoted by Baumann and Nemanich, Journal of Applied Physics 83, 2072, 1998). So these values are this method's, and aren't known to be a real contact's.", "properties": {}}, "notes": ["with one cell, the barrier is that of the arrangement found, and another search could give a different one", "every interface is clean and at 0 K; the search lets the outer 3 to 4 Å of each crystal mix, which for a reactive metal can take up most or all of the contact, as that may be only 11 Å thick", "the search is short and can miss the lowest arrangement, and the barriers have no image lowering or band bending", "the k-mesh is shifted to leave out the zone's centre, so states at a band's very edge aren't sampled; a negative barrier means that the Fermi level lies in the band, and its size is rough", "VASP supplied the band edges' small steps from the k-mesh to the true extrema, and the spin–orbit shift", "each face has one terminating atom for each of its outer atoms, and the search favoured arrangements that keep that layer on it under the contact"], "electron_barrier_eV": 2.9, "hole_barrier_eV": 2.4, "hse06_band_gap_eV": 5.3, "interface_energy_J_per_m2": 5.3, "interface_energy_with_no_reservoir_J_per_m2": 5.72, "values_are": "means over the cells", "cells_without_a_result": 0, "barrier_standard_error_eV": 0.17, "barrier_standard_error_is": "from the 0.17 eV by which such a contact's cells usually scatter", "chemical_potentials_against_the_elements_eV": {"C": 0.0, "Zr": -0.93, "Ga": -0.46}, "cells": [{"contact_face": "(010)", "contact_strains_percent": [5.7, 3.2], "area_angstrom2": 53.8, "formula": "C192Ga30N24Zr18", "electron_barrier_eV": 2.9, "hole_barrier_eV": 2.4, "interface_energy_J_per_m2": 5.3, "k_mesh": [6, 2, 1], "largest_force_eV_per_angstrom": 0.191, "relaxation_settled": true, "thickest_mixed_layer_angstrom": 0.0, "contact_atoms": 48, "contact_atoms_over_3.6_angstrom_from_the_semiconductors": 42, "structure_from_the_learned_potential": {"lattice_angstrom": [[2.518, 3.561, 0.0], [-10.071, 7.121, 0.0], [-2.886, 2.822, 40.43]], "species": ["Zr", "Zr", "Zr", "Ga", "Ga", "Ga", "Ga", "Ga", "Ga", "Zr", "Zr", "Zr", "N", "N", "N", "N", "N", "N", "N", "N", "N", "N", "N", "N", "C", "C", "C", "C", "C", "C", "C", "C", "C", "C", "C", "C", "C", "C", "C", "C", "C", "C", "C", "C", "C", "C", "C", "C", "C", "C", "C", "C", "C", "C", "C", "C", "C", "C", "C", "C", "C", "C", "C", "C", "C", "C", "C", "C", "C", "C", "C", "C", "C", "C", "C", "C", "C", "C", "C", "C", "C", "C", "C", "C", "C", "C", "C", "C", "C", "C", "C", "C", "C", "C", "C", "C", "C", "C", "C", "C", "C", "C", "C", "C", "C", "C", "C", "C", "C", "C", "C", "C", "C", "C", "C", "C", "C", "C", "C", "C", "C", "C", "C", "C", "C", "C", "C", "C", "C", "C", "C", "C", "C", "C", "C", "C", "C", "C", "C", "C", "C", "C", "C", "C", "C", "C", "C", "C", "C", "C", "C", "C", "C", "C", "C", "C", "C", "C", "C", "C", "C", "C", "C", "C", "C", "C", "C", "C", "C", "C", "C", "C", "C", "C", "C", "C", "C", "C", "C", "C", "C", "C", "C", "C", "C", "C", "C", "C", "C", "C", "C", "C", "C", "C", "C", "C", "C", "C", "C", "C", "C", "C", "C", "C", "C", "C", "C", "C", "C", "C", "C", "C", "C", "C", "C", "C", "N", "N", "N", "N", "N", "N", "N", "N", "N", "N", "N", "N", "Zr", "Zr", "Zr", "Ga", "Ga", "Ga", "Ga", "Ga", "Ga", "Zr", "Zr", "Zr", "Ga", "Ga", "Ga", "Ga", "Ga", "Ga", "Zr", "Zr", "Zr", "Ga", "Ga", "Ga", "Ga", "Ga", "Ga", "Zr", "Zr", "Zr", "Ga", "Ga", "Ga", "Ga", "Ga", "Ga"], "cartesian_positions_angstrom": [[0.718, 3.686, -15.277], [-2.594, 6.126, -15.147], [-6.031, 8.458, -15.124], [-5.583, 5.533, -14.999], [-2.208, 3.136, -14.921], [-8.936, 7.817, -14.892], [-0.567, 1.88, -13.394], [-3.922, 4.428, -13.325], [-7.2, 6.641, -13.239], [-0.611, 4.663, -12.425], [-8.131, 9.78, -12.378], [-4.263, 7.39, -12.369], [0.439, 3.31, -10.892], [0.843, 4.642, -10.865], [-9.709, 6.965, -10.691], [-1.625, 4.624, -10.659], [-8.676, 7.911, -10.625], [-5.313, 6.934, -10.616], [-6.011, 4.636, -10.611], [-2.641, 3.674, -10.614], [-3.814, 4.489, -10.574], [-7.498, 7.089, -10.568], [-6.296, 7.892, -10.561], [-5.027, 3.691, -10.551], [0.058, 2.624, -9.618], [-1.318, 1.803, -9.612], [-2.569, 2.72, -9.46], [-7.45, 9.754, -9.454], [-1.354, 5.394, -9.454], [-8.754, 8.848, -9.444], [-7.523, 6.18, -9.394], [-3.809, 5.395, -9.393], [-5.073, 6.249, -9.374], [-6.25, 8.836, -9.374], [-6.268, 5.32, -9.378], [-2.563, 6.301, -9.377], [-0.0, 3.557, -8.305], [1.253, 4.447, -8.3], [-10.053, 7.115, -8.217], [-1.274, 4.461, -8.22], [-2.539, 3.573, -8.185], [-8.79, 7.996, -8.178], [-7.542, 7.086, -8.137], [-3.792, 4.48, -8.141], [-3.785, 8.014, -8.128], [-5.032, 7.123, -8.126], [-6.282, 7.991, -8.123], [-5.058, 3.582, -8.13], [-1.263, 1.778, -6.99], [-0.006, 2.669, -6.993], [-8.812, 8.907, -6.94], [-2.518, 2.673, -6.938], [-1.255, 5.34, -6.933], [-7.557, 9.796, -6.929], [-6.299, 8.899, -6.892], [-2.514, 6.237, -6.898], [-6.299, 5.346, -6.881], [-3.777, 5.35, -6.886], [-7.559, 6.226, -6.879], [-5.035, 6.232, -6.881], [-1.261, 0.89, -5.702], [-0.001, 3.559, -5.701], [-1.254, 4.447, -5.68], [-0.006, 0.007, -5.676], [-2.513, 3.56, -5.666], [-8.822, 8.02, -5.668], [-7.566, 7.126, -5.642], [-3.772, 4.45, -5.649], [-6.303, 8.01, -5.64], [-5.036, 7.125, -5.64], [-5.029, 3.56, -5.643], [-6.293, 4.448, -5.639], [-0.003, 2.667, -4.421], [-1.265, 1.782, -4.423], [-2.52, 2.668, -4.411], [-7.562, 9.795, -4.409], [1.252, 1.784, -4.408], [-1.259, 5.336, -4.408], [-7.558, 6.228, -4.393], [-5.038, 6.231, -4.394], [-2.516, 6.229, -4.398], [-6.303, 8.905, -4.396], [-3.774, 5.339, -4.394], [-6.294, 5.34, -4.393], [-7.553, 7.121, -3.147], [-6.294, 8.011, -3.147], [-2.518, 7.121, -3.147], [-3.777, 4.451, -3.147], [-5.036, 7.121, -3.147], [-3.777, 8.011, -3.147], [-2.518, 3.561, -3.147], [-1.259, 4.451, -3.147], [-7.553, 10.682, -3.147], [-8.812, 8.011, -3.147], [0.0, 3.561, -3.147], [-1.259, 0.89, -3.147], [-6.294, 8.902, -1.888], [-7.553, 6.231, -1.888], [-3.777, 5.341, -1.888], [-2.518, 6.231, -1.888], [-6.294, 5.341, -1.888], [-5.036, 6.231, -1.888], [-1.259, 5.341, -1.888], [-2.518, 2.67, -1.888], [-8.812, 8.902, -1.888], [-7.553, 9.792, -1.888], [-1.259, 1.78, -1.888], [0.0, 2.67, -1.888], [-7.553, 7.121, -0.629], [-6.294, 8.011, -0.629], [-2.518, 7.121, -0.629], [-3.777, 4.451, -0.629], [-5.036, 7.121, -0.629], [-3.777, 8.011, -0.629], [-2.518, 3.561, -0.629], [-1.259, 4.451, -0.629], [-7.553, 10.682, -0.629], [-8.812, 8.011, -0.629], [0.0, 3.561, -0.629], [1.259, 4.451, -0.629], [-6.294, 8.902, 0.629], [-7.553, 6.231, 0.629], [-3.777, 5.341, 0.629], [-2.518, 6.231, 0.629], [-6.294, 5.341, 0.629], [-5.036, 6.231, 0.629], [-1.259, 5.341, 0.629], [-2.518, 2.67, 0.629], [-8.812, 8.902, 0.629], [-7.553, 9.792, 0.629], [-1.259, 1.78, 0.629], [0.0, 2.67, 0.629], [-7.553, 7.121, 1.888], [-6.294, 8.011, 1.888], [-2.518, 7.121, 1.888], [-3.777, 4.451, 1.888], [-5.036, 7.121, 1.888], [-3.777, 8.011, 1.888], [-2.518, 3.561, 1.888], [-1.259, 4.451, 1.888], [-7.553, 10.682, 1.888], [-8.812, 8.011, 1.888], [0.0, 3.561, 1.888], [1.259, 4.451, 1.888], [-6.294, 8.902, 3.147], [-7.553, 6.231, 3.147], [-3.777, 5.341, 3.147], [-2.518, 6.231, 3.147], [-6.294, 5.341, 3.147], [-5.036, 6.231, 3.147], [-1.259, 5.341, 3.147], [-2.518, 2.67, 3.147], [-8.812, 8.902, 3.147], [-7.553, 9.792, 3.147], [-1.259, 1.78, 3.147], [0.0, 2.67, 3.147], [-7.563, 7.124, 4.393], [-5.035, 7.119, 4.394], [-6.298, 8.008, 4.392], [-3.775, 8.006, 4.395], [-8.824, 8.016, 4.394], [-0.008, 0.002, 4.398], [-5.027, 3.562, 4.408], [1.254, 4.459, 4.412], [-0.003, 3.57, 4.405], [-3.77, 4.455, 4.414], [-1.26, 4.453, 4.426], [-2.519, 3.564, 4.424], [-7.554, 6.228, 5.638], [-6.298, 8.902, 5.64], [-7.56, 9.796, 5.65], [-6.289, 5.339, 5.641], [-5.033, 6.228, 5.643], [1.253, 1.783, 5.647], [-3.772, 5.342, 5.674], [-0.001, 2.683, 5.663], [-2.513, 6.23, 5.676], [-1.26, 1.794, 5.679], [-1.263, 5.34, 5.709], [-2.522, 2.67, 5.703], [-7.554, 7.114, 6.886], [-5.031, 7.121, 6.883], [-6.291, 7.999, 6.877], [-8.811, 7.998, 6.883], [-6.289, 4.449, 6.89], [2.511, 3.56, 6.902], [-5.031, 3.552, 6.938], [0.0, 3.564, 6.939], [1.256, 4.457, 6.93], [-3.777, 4.445, 6.938], [-2.515, 3.56, 6.996], [-1.259, 4.452, 7.001], [-7.563, 6.218, 8.129], [-6.308, 5.36, 8.122], [-6.297, 8.894, 8.121], [-7.544, 9.764, 8.125], [-8.806, 8.864, 8.136], [-5.046, 6.262, 8.144], [0.021, 2.655, 8.177], [-3.793, 5.354, 8.181], [-2.529, 6.238, 8.226], [-1.244, 1.775, 8.221], [-1.254, 5.341, 8.315], [-2.52, 2.67, 8.306], [-7.523, 7.095, 9.376], [-6.329, 4.523, 9.374], [-7.514, 10.614, 9.371], [-6.331, 8.026, 9.373], [-5.06, 7.179, 9.395], [-8.784, 7.952, 9.391], [0.05, 3.504, 9.441], [-5.122, 3.617, 9.454], [-1.159, 0.848, 9.452], [-3.826, 4.508, 9.456], [-2.585, 3.586, 9.617], [-1.202, 4.401, 9.628], [-6.271, 5.476, 10.544], [-8.761, 8.863, 10.561], [-7.567, 9.675, 10.563], [-5.064, 6.278, 10.573], [-3.892, 5.469, 10.605], [0.133, 2.559, 10.617], [-7.256, 6.408, 10.61], [-6.584, 8.718, 10.614], [-2.869, 6.404, 10.653], [-0.901, 1.62, 10.692], [-2.934, 2.863, 10.859], [-0.789, 5.077, 10.901], [0.751, 4.265, 12.358], [-5.458, 9.074, 12.353], [-1.854, 6.326, 12.422], [-8.424, 8.301, 13.218], [-5.116, 6.057, 13.318], [-1.777, 3.5, 13.336], [-0.08, 2.33, 14.875], [-3.41, 4.758, 14.889], [-6.792, 7.177, 14.96], [-7.234, 10.1, 15.098], [-3.805, 7.765, 15.126], [-0.491, 5.31, 15.227], [-5.094, 5.973, 17.06], [-8.472, 8.322, 17.051], [-1.76, 3.561, 17.111], [-5.506, 8.95, 16.991], [1.222, 4.162, 17.05], [-2.156, 6.57, 17.05], [-3.86, 7.751, 18.917], [-7.184, 10.088, 18.921], [-0.484, 5.339, 18.941], [-6.776, 7.139, 19.301], [-0.066, 2.376, 19.309], [-3.423, 4.757, 19.294], [-5.1, 5.951, 21.091], [-8.455, 8.32, 21.101], [-1.748, 3.564, 21.101], [-5.538, 8.937, 21.477], [1.215, 4.143, 21.477], [-2.173, 6.538, 21.45], [-6.775, 7.161, 23.338], [-0.079, 2.384, 23.344], [-3.433, 4.752, 23.274], [-7.183, 10.134, 23.413], [-0.452, 5.351, 23.339], [-3.835, 7.772, 23.345]]}, "structure_relaxed_in_r2scan": {"lattice_angstrom": [[2.518, 3.561, 0.0], [-10.071, 7.121, 0.0], [-2.861, 2.772, 40.617]], "species": ["Zr", "Zr", "Zr", "Ga", "Ga", "Ga", "Ga", "Ga", "Ga", "Zr", "Zr", "Zr", "N", "N", "N", "N", "N", "N", "N", "N", "N", "N", "N", "N", "C", "C", "C", "C", "C", "C", "C", "C", "C", "C", "C", "C", "C", "C", "C", "C", "C", "C", "C", "C", "C", "C", "C", "C", "C", "C", "C", "C", "C", "C", "C", "C", "C", "C", "C", "C", "C", "C", "C", "C", "C", "C", "C", "C", "C", "C", "C", "C", "C", "C", "C", "C", "C", "C", "C", "C", "C", "C", "C", "C", "C", "C", "C", "C", "C", "C", "C", "C", "C", "C", "C", "C", "C", "C", "C", "C", "C", "C", "C", "C", "C", "C", "C", "C", "C", "C", "C", "C", "C", "C", "C", "C", "C", "C", "C", "C", "C", "C", "C", "C", "C", "C", "C", "C", "C", "C", "C", "C", "C", "C", "C", "C", "C", "C", "C", "C", "C", "C", "C", "C", "C", "C", "C", "C", "C", "C", "C", "C", "C", "C", "C", "C", "C", "C", "C", "C", "C", "C", "C", "C", "C", "C", "C", "C", "C", "C", "C", "C", "C", "C", "C", "C", "C", "C", "C", "C", "C", "C", "C", "C", "C", "C", "C", "C", "C", "C", "C", "C", "C", "C", "C", "C", "C", "C", "C", "C", "C", "C", "C", "C", "C", "C", "C", "C", "C", "C", "C", "C", "C", "C", "C", "C", "N", "N", "N", "N", "N", "N", "N", "N", "N", "N", "N", "N", "Zr", "Zr", "Zr", "Ga", "Ga", "Ga", "Ga", "Ga", "Ga", "Zr", "Zr", "Zr", "Ga", "Ga", "Ga", "Ga", "Ga", "Ga", "Zr", "Zr", "Zr", "Ga", "Ga", "Ga", "Ga", "Ga", "Ga", "Zr", "Zr", "Zr", "Ga", "Ga", "Ga", "Ga", "Ga", "Ga"], "cartesian_positions_angstrom": [[0.692, 3.808, -15.374], [-2.615, 6.222, -15.245], [-6.084, 8.558, -15.266], [-5.621, 5.628, -14.974], [-2.256, 3.262, -14.863], [-8.963, 7.918, -14.883], [-0.578, 2.007, -13.461], [-3.931, 4.546, -13.34], [-7.298, 6.724, -13.294], [-0.572, 4.8, -12.432], [-8.142, 9.856, -12.424], [-4.342, 7.482, -12.354], [0.445, 3.34, -10.89], [0.87, 4.663, -10.862], [-9.704, 6.958, -10.691], [-1.614, 4.606, -10.671], [-8.678, 7.912, -10.629], [-5.332, 6.926, -10.626], [-5.996, 4.648, -10.632], [-2.643, 3.665, -10.607], [-3.817, 4.47, -10.573], [-7.505, 7.098, -10.57], [-6.296, 7.895, -10.569], [-5.035, 3.678, -10.573], [0.061, 2.641, -9.617], [-1.318, 1.81, -9.612], [-2.572, 2.72, -9.457], [-7.449, 9.759, -9.466], [-1.356, 5.379, -9.462], [-8.758, 8.854, -9.46], [-7.522, 6.187, -9.401], [-3.807, 5.386, -9.402], [-5.074, 6.248, -9.388], [-6.25, 8.831, -9.386], [-6.258, 5.322, -9.389], [-2.559, 6.302, -9.387], [0.005, 3.563, -8.298], [1.26, 4.454, -8.297], [-10.052, 7.118, -8.224], [-1.274, 4.458, -8.22], [-2.541, 3.573, -8.181], [-8.787, 8.001, -8.186], [-7.538, 7.092, -8.145], [-3.792, 4.479, -8.145], [-3.786, 8.01, -8.132], [-5.026, 7.12, -8.132], [-6.274, 7.988, -8.13], [-5.056, 3.583, -8.129], [-1.26, 1.779, -6.991], [-0.0, 2.667, -6.993], [-8.808, 8.903, -6.943], [-2.519, 2.67, -6.941], [-1.255, 5.335, -6.933], [-7.553, 9.796, -6.938], [-6.295, 8.899, -6.9], [-2.516, 6.229, -6.902], [-6.294, 5.342, -6.886], [-3.778, 5.344, -6.89], [-7.551, 6.224, -6.892], [-5.033, 6.229, -6.888], [-1.26, 0.891, -5.702], [0.0, 3.558, -5.704], [-1.255, 4.445, -5.676], [-0.003, 0.006, -5.681], [-2.515, 3.555, -5.67], [-8.815, 8.018, -5.67], [-7.557, 7.124, -5.653], [-3.774, 4.447, -5.649], [-6.298, 8.012, -5.647], [-5.036, 7.121, -5.643], [-5.031, 3.555, -5.648], [-6.292, 4.447, -5.642], [0.001, 2.671, -4.424], [-1.259, 1.781, -4.423], [-2.514, 2.668, -4.411], [-7.556, 9.797, -4.411], [1.257, 1.784, -4.411], [-1.255, 5.338, -4.409], [-7.558, 6.234, -4.399], [-5.036, 6.23, -4.395], [-2.515, 6.228, -4.399], [-6.299, 8.904, -4.4], [-3.774, 5.339, -4.397], [-6.296, 5.342, -4.396], [-7.553, 7.121, -3.147], [-6.294, 8.011, -3.147], [-2.518, 7.121, -3.147], [-3.777, 4.451, -3.147], [-5.036, 7.121, -3.147], [-3.777, 8.011, -3.147], [-2.518, 3.561, -3.147], [-1.259, 4.451, -3.147], [-7.553, 10.682, -3.147], [-8.812, 8.011, -3.147], [0.0, 3.561, -3.147], [-1.259, 0.89, -3.147], [-6.294, 8.902, -1.888], [-7.553, 6.231, -1.888], [-3.777, 5.341, -1.888], [-2.518, 6.231, -1.888], [-6.294, 5.341, -1.888], [-5.036, 6.231, -1.888], [-1.259, 5.341, -1.888], [-2.518, 2.67, -1.888], [-8.812, 8.902, -1.888], [-7.553, 9.792, -1.888], [-1.259, 1.78, -1.888], [0.0, 2.67, -1.888], [-7.553, 7.121, -0.629], [-6.294, 8.011, -0.629], [-2.518, 7.121, -0.629], [-3.777, 4.451, -0.629], [-5.036, 7.121, -0.629], [-3.777, 8.011, -0.629], [-2.518, 3.561, -0.629], [-1.259, 4.451, -0.629], [-7.553, 10.682, -0.629], [-8.812, 8.011, -0.629], [0.0, 3.561, -0.629], [1.259, 4.451, -0.629], [-6.294, 8.902, 0.629], [-7.553, 6.231, 0.629], [-3.777, 5.341, 0.629], [-2.518, 6.231, 0.629], [-6.294, 5.341, 0.629], [-5.036, 6.231, 0.629], [-1.259, 5.341, 0.629], [-2.518, 2.67, 0.629], [-8.812, 8.902, 0.629], [-7.553, 9.792, 0.629], [-1.259, 1.78, 0.629], [0.0, 2.67, 0.629], [-7.553, 7.121, 1.888], [-6.294, 8.011, 1.888], [-2.518, 7.121, 1.888], [-3.777, 4.451, 1.888], [-5.036, 7.121, 1.888], [-3.777, 8.011, 1.888], [-2.518, 3.561, 1.888], [-1.259, 4.451, 1.888], [-7.553, 10.682, 1.888], [-8.812, 8.011, 1.888], [0.0, 3.561, 1.888], [1.259, 4.451, 1.888], [-6.294, 8.902, 3.147], [-7.553, 6.231, 3.147], [-3.777, 5.341, 3.147], [-2.518, 6.231, 3.147], [-6.294, 5.341, 3.147], [-5.036, 6.231, 3.147], [-1.259, 5.341, 3.147], [-2.518, 2.67, 3.147], [-8.812, 8.902, 3.147], [-7.553, 9.792, 3.147], [-1.259, 1.78, 3.147], [0.0, 2.67, 3.147], [-7.554, 7.121, 4.397], [-5.034, 7.118, 4.397], [-6.295, 8.011, 4.395], [-3.775, 8.008, 4.399], [-8.816, 8.014, 4.398], [-0.005, 0.003, 4.399], [-5.032, 3.559, 4.408], [1.253, 4.455, 4.411], [-0.004, 3.562, 4.412], [-3.773, 4.449, 4.411], [-1.257, 4.451, 4.425], [-2.517, 3.562, 4.424], [-7.554, 6.225, 5.643], [-6.297, 8.899, 5.644], [-7.558, 9.791, 5.645], [-6.289, 5.338, 5.647], [-5.03, 6.228, 5.65], [1.253, 1.78, 5.654], [-3.77, 5.338, 5.668], [-0.006, 2.674, 5.672], [-2.512, 6.229, 5.677], [-1.265, 1.783, 5.682], [-1.259, 5.34, 5.706], [-2.52, 2.671, 5.703], [-7.552, 7.118, 6.888], [-5.035, 7.125, 6.89], [-6.292, 8.007, 6.888], [-8.812, 7.996, 6.889], [-6.292, 4.452, 6.899], [2.512, 3.554, 6.898], [-5.032, 3.556, 6.936], [0.001, 3.559, 6.946], [1.255, 4.453, 6.941], [-3.779, 4.453, 6.939], [-2.52, 3.561, 6.993], [-1.259, 4.447, 6.996], [-7.565, 6.224, 8.134], [-6.314, 5.364, 8.128], [-6.29, 8.898, 8.132], [-7.539, 9.762, 8.126], [-8.801, 8.865, 8.139], [-5.051, 6.262, 8.145], [0.022, 2.653, 8.188], [-3.799, 5.356, 8.18], [-2.533, 6.24, 8.222], [-1.247, 1.777, 8.227], [-1.257, 5.341, 8.305], [-2.525, 2.673, 8.298], [-7.52, 7.098, 9.389], [-6.333, 4.524, 9.385], [-7.516, 10.604, 9.38], [-6.338, 8.03, 9.389], [-5.067, 7.172, 9.4], [-8.786, 7.956, 9.395], [0.05, 3.508, 9.459], [-5.127, 3.607, 9.459], [-1.158, 0.852, 9.465], [-3.829, 4.508, 9.456], [-2.583, 3.59, 9.616], [-1.192, 4.416, 9.633], [-6.285, 5.461, 10.57], [-8.766, 8.86, 10.558], [-7.572, 9.673, 10.569], [-5.066, 6.258, 10.57], [-3.892, 5.456, 10.602], [0.134, 2.553, 10.626], [-7.252, 6.421, 10.634], [-6.599, 8.71, 10.629], [-2.86, 6.391, 10.661], [-0.903, 1.611, 10.697], [-2.909, 2.893, 10.852], [-0.772, 5.1, 10.913], [0.799, 4.246, 12.41], [-5.517, 9.149, 12.347], [-1.812, 6.413, 12.418], [-8.52, 8.352, 13.256], [-5.11, 6.138, 13.345], [-1.747, 3.539, 13.386], [-0.08, 2.385, 14.908], [-3.43, 4.828, 14.821], [-6.818, 7.242, 14.927], [-7.273, 10.151, 15.243], [-3.813, 7.818, 15.217], [-0.484, 5.371, 15.326], [-5.104, 6.021, 17.141], [-8.479, 8.37, 17.176], [-1.767, 3.621, 17.206], [-5.541, 8.977, 17.086], [1.183, 4.195, 17.159], [-2.188, 6.584, 17.114], [-3.86, 7.803, 18.991], [-7.197, 10.147, 19.036], [-0.502, 5.404, 19.038], [-6.785, 7.197, 19.371], [-0.076, 2.434, 19.39], [-3.435, 4.823, 19.356], [-5.107, 6.012, 21.188], [-8.463, 8.374, 21.228], [-1.757, 3.626, 21.215], [-5.531, 8.984, 21.573], [1.197, 4.206, 21.573], [-2.185, 6.601, 21.528], [-6.776, 7.202, 23.438], [-0.082, 2.427, 23.42], [-3.436, 4.81, 23.364], [-7.205, 10.156, 23.506], [-0.503, 5.38, 23.435], [-3.862, 7.782, 23.451]]}}], "notes_on_the_results": {"notes": ["the search could add or remove atoms at the chemical potentials given, as if from a reservoir, and the interface energy includes what that gained; had the two crystals been their only source, with pure elements left over, the same cells would give 5.72 J/m², or less if those elements reacted in turn"]}, "run_times": ["structure search with the learned potential PET-MAD (264 atoms): 1,102 s on 16 vCPUs (Intel Xeon).", "r²SCAN relaxation in our DFT code (264 atoms): 2,093 s on 16 vCPUs (Intel Xeon).", "r²SCAN single point in our DFT code (264 atoms): 1,375 s on 16 vCPUs (Intel Xeon)."]}